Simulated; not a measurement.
{"formula": "GdS2Br2", "space_group": "P-1", "property": "Bader charges", "method": {"name": "r²SCAN+rVV10, with Bader's analysis of the density", "program": "our DFT code", "known_error": "In our tests on over 100 crystals, our DFT code's and VASP's mean charges of an element differed by 0.01 e in the median, and by about 0.3 e at most, in perchlorates, where our DFT code's match a calculation with all the electrons."}, "notes": ["A Bader charge is not an oxidation state: in a salt it's usually smaller, and in an alloy it also counts how the atoms share the space.", "Our own script averages the atoms' charges, and gives any maximum of the density on a bond between two like atoms of a non-metal or metalloid to those atoms.", "The remaining notes are on the crystal's structure and ground state.", "The gap in r²SCAN+rVV10 is typically 20 to 30% too narrow, by our tests.", "r²SCAN+rVV10 can choose the wrong magnetic order, or give one to a crystal that really has none."], "caution": "The crystal's structure or ground state is in some doubt; see the notes after the results.", "structure": {"cell": {"a": 7.362, "b": 7.691, "c": 7.515, "alpha": 117.46, "beta": 89.3, "gamma": 118.65}, "sites": [["Gd", "2i", 0.1667, 0.3349, 0.4983], ["S", "2i", 0.0475, 0.1559, 0.7682], ["S", "2i", 0.2114, 0.9651, 0.4385], ["Br", "2i", 0.1453, 0.7187, 0.7822], ["Br", "2i", 0.413, 0.3893, 0.2164]], "relaxed_in": "r²SCAN+rVV10", "starting_structure": "a calculated one from the Alexandria database"}, "values": {"mean_charges_e": {"Gd": 1.94, "S": -0.3, "Br": -0.67}, "mean_basin_volumes_Å3": {"Gd": 16.5, "S": 27.6, "Br": 39.2}}, "ground_state": {"method": "r²SCAN+rVV10", "program": "our DFT code", "energy_above_hull_meV_per_atom": 66, "magnetic_order": "antiferromagnetic", "kind_of_order_is_decided_in_this_method": false}, "notes_on_the_results": {"notes": ["The basins leave out 6% of the cell, where the density is under 0.001 electrons per bohr³.", "The remaining notes are on the crystal's structure and ground state.", "The magnetic order is undecided, since the lowest states are too close to rank with confidence.", "The gap depends on the order: in r²SCAN+rVV10 and on the same k-points, another state, with a net moment of 7.0 μB per formula unit, has a gap that is 0.08 eV narrower."]}, "run_times": {"this_property": ["Our DFT code, r²SCAN+rVV10 single point with Bader charges (10 atoms, 5×5×5 k-mesh, spin-polarised): 2.0 min on 16 vCPUs (Intel Xeon)."]}}